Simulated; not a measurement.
{"formula": "Sr3La2PuTe6", "space_group": "C2/m", "property": "electric field gradients and quadrupole couplings", "method": {"name": "r²SCAN+rVV10", "program": "dft", "known_error": "In our tests on 74 crystals, none a known magnet or with a U, 83 quadrupole couplings lay typically 10% from the measured ones, but small ones can be far off, and in four salts with nearly degenerate d orbitals Fe's Mössbauer splittings were mostly 1.6 to 3 times too large."}, "notes": ["Spin–orbit coupling is left out, which can move the gradients at and beside Pu and Te. In our tests it moved some heavy elements' by next to nothing, and Bi's in Bi₂Se₃ by over half.", "The gradients are those of the magnetic state, whose order, uneven filling of the orbitals or slight distortion can give a site a gradient or an asymmetry that the structure's symmetry forbids.", "The remaining notes are on the crystal's structure and ground state.", "A partly filled 5f shell has several states in r²SCAN, and a calculation can end in one that is up to 0.1 eV per atom above the lowest, with another gap and another ranking of the magnetic orders. In our tests, r²SCAN's volumes for metals with moments on plutonium ran from 6% too small to 10% too large.", "The ground state's moments on plutonium are the spins alone, without the orbital moments that spin–orbit coupling brings. The real moments on plutonium, and their order, may be quite different, and in many such metals they vanish.", "DFT can miss strong correlation in the 5f bands of plutonium, so the real states at the Fermi level may be quite different.", "r²SCAN+rVV10 can give a metal moments that are too large, or that the real one lacks, and can choose the wrong order."], "caution": "Some of these results are doubtful; see the notes after them.", "structure": {"cell": {"a": 20.202, "b": 4.59, "c": 9.295, "beta": 104.11}, "sites": [["Sr", "2a", 0, 0, 0], ["Sr", "4i", 0.3331, 0, 0.6651], ["La", "4i", 0.3332, 0, 0.1647], ["Pu", "2c", 0, 0, 0.5], ["Te", "4i", 0.1644, 0, 0.5859], ["Te", "4i", 0.1673, 0, 0.0831], ["Te", "4i", 0.499, 0, 0.2559]], "relaxed_in": "r²SCAN+rVV10", "starting_structure": "a calculated one from the Alexandria database"}, "values": {"sites": null}, "ground_state": {"method": "r²SCAN+rVV10", "program": "dft", "energy_above_hull_meV_per_atom": 38, "magnetic_order": "antiferromagnetic"}, "notes_on_the_results": {"notes": ["The gradients are for atoms at rest. Vzz is the tensor's principal value of largest size, in 10²¹ V/m², and η its asymmetry. C_Q is the size of eQVzz/h, for ¹³⁹La, which has spin 7/2 and Q = +206 mb (Stone, IAEA, INDC(NDS)-0833, 2021). A site's number counts its element's sites in the structure's order. None is given as a value, since a gradient at La didn't settle.", "The gradient at La didn't settle, since its Vzz of about +0.21 changes by 0.19 on a coarser mesh of k-points.", "Vzz at other sites: Sr1 −0.33, Sr2 −0.31, Pu −4.11, Te1 −0.40, Te2 +0.26, Te3 −0.18. Vzz at Pu is unsure, since the f shell may be partly filled, and this calculation can't be relied on for which of its orbitals are filled. Vzz at Te1 and Te2 is unsure, since it changes much with the k-points.", "At another element's site that isn't called unsure, a coarser mesh of k-points may change the gradient by up to a quarter, or by 0.04 × 10²¹ V/m² where it is small."]}, "run_times": {"this_property": ["r²SCAN+rVV10 single point with electric field gradients (24 atoms, 300 k-points, spin-polarised): 27 min on 32 vCPUs (Intel Xeon).", "r²SCAN+rVV10 single point with electric field gradients (24 atoms, 135 k-points, spin-polarised): 4.8 min on 16 vCPUs (Intel Xeon).", "r²SCAN+rVV10 single point with electric field gradients, with its SCF unconverged (24 atoms, 135 k-points, spin-polarised): 16 min on 16 vCPUs (Intel Xeon).", "Together these used 20 vCPU-hours."]}}